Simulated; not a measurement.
{"formula": "MgZn7Se8", "space_group": "F-43m", "property": "a dopant's or impurity's charge states, levels and formation energy", "of": {"defect": "Y on Mg's site"}, "series": ["Guests on Mg's site in MgZn7Se8 (F-43m)", "Y on Mg's site in different crystals"], "results": {"r²SCAN": {"method": {"name": "r²SCAN supercell at one k-point, searched from several starting structures in PBEsol, corrected for its size, and set against HSE06's band edges, with the energies of the states that are stable or nearly so from a larger supercell of 128 atoms", "program": "VASP 6.6.1 for the supercells and the alignment of the band edges, and our DFT code for the host's permittivities, gap in HSE06 and competing phases, with our own scripts for the search, the relaxations and the size correction", "known_error": "As it's run here, 16 levels of single donors were 0.12 eV from measured ones on average, or 39% of their mean depth. It gave no value for 4 more, which may be the harder ones. The tests of the method as it's run here weren't blind: the calculation, and our rules for which values count, were refined after results on those cases had been seen, though nothing was fitted to them. With earlier builds and no larger supercell, a blind test missed our pass mark on 20 donors, whose depths were 0.15 eV from measured ones on average (75% of the mean depth). Formation energies were checked only for 8 interstitial 3d metals in Si, and were 0.43 eV (16%) from measured ones on average, and mostly too low.", "formation_energies": "They are VASP's, all shifted by under 0.01 eV, which is our DFT code's difference from it on single points at a charge of +1, each with its own elements. That is because VASP's PAW files here are lighter."}, "values": {"host_band_gap_in_HSE06_eV": 2.5, "stable_charges": [1, 0], "transition_levels": [{"charges": "+1/0", "rests_on": "a hydrogen-like model with r²SCAN's band mass", "above_valence_band_eV": 2.47, "below_conduction_band_eV": 0.02, "kind": "shallow donor"}], "formation_energy_with_fermi_level_at_valence_band_top_eV": {"+1": -0.3, "0": 2.17, "-1": 5.3}, "formation_energy_with_fermi_level_in_mid_gap_eV": 0.95, "growth_for_these_energies": {"favours_the_defect": "most", "chemical_potentials_from_elements_at_0_K_eV": {"Y": -2.95, "Mg": -1.24}, "in_equilibrium_with": ["the phases into which the crystal would decompose, in its place", "elemental Zn", "solid ZnSe from the Materials Project", "solid MgSe from the Materials Project", "solid Y₂Se₃ from the Materials Project"]}}, "bader_charges": {"method": "Bader's partition of r²SCAN's density in our DFT code, on VASP's structures and spins, in units of e. They are usually much smaller than formal charges.", "by_the_cell's_charge": {"+1": {"guest": 1.93, "atom_that_it_replaces": 1.64, "nearest_neighbours": [{"element": "Se", "count": 4, "mean_charge": -1.0, "in_the_perfect_crystal": -1.04}]}}}, "second_code": {"method": "Our DFT code repeated the stable states in r²SCAN as single points on VASP's structures and spins, with its own PAW files and its own energies of the elements. It then searched each for a lower electronic state, with the spin free and the atoms held. The structures, the band edges, any change in a larger supercell and any hydrogen-like estimate are taken from the first calculation, so those aren't checked.", "formation_energy_from_the_elements_in_mid_gap": {"VASP_eV": -0.75, "dft_eV": -0.76, "difference_as_percent": -0.3}, "search_by_charge": {"+1": "It found no state more than 0.05 eV lower."}}}, "HSE06": {"method": {"name": "HSE06 supercell at one k-point, with the atoms relaxed from where r²SCAN left them after a search in PBEsol, and corrected for its size, with r²SCAN's changes of energy in a larger supercell of 128 atoms", "program": "Our DFT code, after the semilocal runs in VASP 6.6.1, with our own scripts for the search, the relaxations and the size correction", "known_error": "As it's run here, 19 levels of single donors were 0.10 eV from measured ones on average, or 32% of their mean depth. It gave no value for 1 more, which may be the harder ones. The tests of the method as it's run here weren't blind: the calculation, and our rules for which values count, were refined after results on those cases had been seen, though nothing was fitted to them. With an earlier build of VASP, no larger supercell and the atoms held, a blind test missed our pass mark on 20 donors, whose depths were 0.13 eV from measured ones on average (59% of the mean depth)."}, "values": {"host_band_gap_eV": 2.5, "stable_charges": [1, 0], "transition_levels": [{"charges": "+1/0", "rests_on": "a hydrogen-like model with r²SCAN's band mass", "above_valence_band_eV": 2.47, "below_conduction_band_eV": 0.02, "kind": "shallow donor"}]}}, "DD-RSH-CAM": {"method": {"name": "DD-RSH-CAM supercell at one k-point, with the atoms relaxed from where r²SCAN left them after a search in PBEsol, and corrected for its size, with r²SCAN's changes of energy in a larger supercell of 128 atoms", "program": "Our DFT code, after the semilocal runs in VASP 6.6.1, with our own scripts for the search, the relaxations and the size correction", "known_error": "As it's run here, 20 levels of single donors were 0.15 eV from measured ones on average, or 50% of their mean depth, and mostly too deep. The tests of the method as it's run here weren't blind: the calculation, and our rules for which values count, were refined after results on those cases had been seen, though nothing was fitted to them. With an earlier build of VASP, no larger supercell and the atoms held, a blind test missed our pass mark on 17 donors, whose depths were 0.19 eV from measured ones on average (79% of the mean depth)."}, "values": {"host_band_gap_eV": 3.2, "stable_charges": [1, 0], "transition_levels": [{"charges": "+1/0", "rests_on": "a hydrogen-like model with r²SCAN's band mass", "above_valence_band_eV": 3.18, "below_conduction_band_eV": 0.02, "kind": "shallow donor"}]}}}, "agreement": "The functionals r²SCAN, HSE06 and DD-RSH-CAM agree that this defect can turn positive (a donor level), and that it is stable at a charge of +1 and 0. A level counts here however deep it is, and needn't dope the crystal. The one level that can be compared is (+1/0): r²SCAN, HSE06 and DD-RSH-CAM make it shallow by the same hydrogen-like model, and differ by under 1% of the gap. These results aren't independent: the hybrids start from r²SCAN's structures and spins, or from each other's, and try no other charge, and r²SCAN takes HSE06's band edges.", "formation_energy_from_the_elements_in_mid_gap": {"about": "The guest comes from its element at 0 K, and any atom that it replaces returns to its own, so no compound limits their chemical potentials. The Fermi level is in the middle of HSE06's gap, and each method has its own lowest charge there. The elements have r²SCAN's structures and magnetic orders in each method, but for weak moments and moves worth under 0.05 eV, and any change that r²SCAN found in a larger supercell is added in each. Unless it's noted otherwise, the r²SCAN and rev-vdW-DF2 values are VASP's, shifted by our DFT code's difference from it on single points in r²SCAN. The HSE06 value comes from the same code and supercells as its levels, with no dispersion forces. The rev-vdW-DF2 value comes from single points in VASP on r²SCAN's structures and spins, at each charge within 0.5 eV of the lowest in r²SCAN. HSE06's and rev-vdW-DF2's formation energies haven't been checked against measurements. HSE06's value rests on elemental Y, and a hybrid is poorly suited to a metal with partly filled d bands.", "r²SCAN": {"program": "VASP, shifted towards our DFT code", "charge": 1, "energy_eV": -0.76}, "HSE06": {"program": "our DFT code", "charge": 1, "energy_eV": -0.81, "by_charge_with_fermi_level_at_valence_band_top_eV": {"+1": -2.06}}, "rev-vdW-DF2": {"program": "VASP, shifted towards our DFT code", "charge": 1, "energy_eV": -0.51}, "agreement": {"on_the_sign": "they agree", "spread_eV": 0.3, "spread_as_percent_of_the_mean_size": 43}}, "explaining_quantities": {"about": "These are for the first supercell, and the charges that came out stable, except those whose energy is only an estimate. Each functional relaxes from the last one's structure, and stops once it's predicted to gain under 8 meV more (16 in r²SCAN, after its first step), so distances may be a few hundredths of an Å off its own minimum, or still the last one's. One k-point can split bonds that should be equal, by as much as 6% for a soft centre in a narrow gap, and so a splitting of that size doesn't show a real distortion. A guest's move off its site may be false too. Orbitals are Kohn–Sham ones at the supercell's one k-point, which misses the band edges, and count from that functional's own valence-band top with no correction for the cell's charge, so they aren't transition levels. The nearest atoms needn't all be bonded.", "host_band_edges_on_r²SCAN's_structure_with_the_mean_potentials_aligned": {"r²SCAN": {"valence_band_top_eV": 0.0, "conduction_band_bottom_eV": 1.95}, "HSE06": {"valence_band_top_eV": -0.34, "conduction_band_bottom_eV": 2.16}}, "host_static_permittivity_in_r²SCAN_principal_values": [9.2, 9.2, 9.2], "r²SCAN": {"moments_and_shares": "within VASP's atomic spheres", "nearest_atoms_of_the_replaced_atom_Å": {"Se": [2.52, 2.52, 2.52, 2.52]}, "by_charge": {"+1": {"nearest_atoms_Å": {"Se": [2.69, 2.69, 2.69, 2.7]}, "guest_off_its_site_Å": 0.04, "largest_move_of_a_host_atom_Å": 0.18, "the_cell's_moment_μB": 0, "highest_filled_orbital": {"eV": -0.2, "percent_on_the_guest": 1}, "lowest_empty_orbital": {"eV": 2.71, "percent_on_the_guest": 1}}}}, "HSE06": {"moments_and_shares": "Hirshfeld's and Voronoi's, in our DFT code", "nearest_atoms_of_the_replaced_atom_Å": {"Se": [2.52, 2.52, 2.52, 2.52]}, "by_charge": {"+1": {"nearest_atoms_Å": {"Se": [2.67, 2.67, 2.67, 2.67]}, "guest_off_its_site_Å": 0.04, "largest_move_of_a_host_atom_Å": 0.16, "the_cell's_moment_μB": 0, "highest_filled_orbital": {"eV": -0.22, "percent_on_the_guest": 1}, "lowest_empty_orbital": {"eV": 3.27, "percent_on_the_guest": 1}}}}, "DD-RSH-CAM": {"moments_and_shares": "Hirshfeld's and Voronoi's, in our DFT code", "nearest_atoms_of_the_replaced_atom_Å": {"Se": [2.51, 2.51, 2.51, 2.51]}, "by_charge": {"+1": {"nearest_atoms_Å": {"Se": [2.67, 2.67, 2.67, 2.67]}, "guest_off_its_site_Å": 0.04, "largest_move_of_a_host_atom_Å": 0.17, "the_cell's_moment_μB": 0, "highest_filled_orbital": {"eV": -0.23, "percent_on_the_guest": 1}, "lowest_empty_orbital": {"eV": 3.97, "percent_on_the_guest": 2}}}}}, "structure": {"host": {"relaxed_in": "r²SCAN", "relaxed_by": "our DFT code", "cell": {"a": 11.404}, "sites": [["Mg", "4a", 0, 0, 0], ["Zn", "4b", 0.5, 0.5, 0.5], ["Zn", "24g", 0.0001, 0.25, 0.25], ["Se", "16e", 0.128, 0.128, 0.128], ["Se", "16e", 0.6251, 0.6251, 0.6251]], "starting_structure": "an ordered model of a disordered alloy, made by putting other elements into a structure from the Materials Project or the Crystallography Open Database and relaxing it with the learned potential PET-OMat"}, "defect_in_r²SCAN": {"supercell_vectors_Å": [[0.0, 11.404, 0.0], [-11.404, 0.0, 0.0], [0.0, 0.0, 11.404]], "the_16_nearest_atoms_from_the_guest_by_charge_Å": {"+1": [["Se", 1.53, 1.53, 1.59], ["Se", -1.59, 1.53, -1.53], ["Se", 1.53, -1.59, -1.53], ["Se", -1.56, -1.56, 1.56], ["Zn", 2.88, 0.0, -2.88], ["Zn", 0.0, 2.88, -2.88], ["Zn", 2.88, 2.88, 0.0], ["Zn", 2.88, -0.06, 2.93], ["Zn", -0.06, 2.88, 2.94], ["Zn", -2.94, -0.06, -2.88], ["Zn", -2.94, 2.88, 0.06], ["Zn", -0.06, -2.94, -2.88], ["Zn", 2.88, -2.94, 0.06], ["Zn", -2.92, -2.93, 0.0], ["Zn", 0.0, -2.92, 2.92], ["Zn", -2.92, 0.0, 2.92]]}}}, "notes": {"on all the methods": ["Charges from +1 to −1 were calculated, in a supercell of 64 atoms whose images lie 11.4 Å apart. There, at one mean-value k-point, away from Γ, VASP relaxed 16 defect structures with PBEsol, and then, with r²SCAN, the best at each charge that the defect held. A relaxation stops, often at its first step in the second functional, once it is predicted to gain under 4 meV more in the first or 8 meV in the second (16 after its first step), and that gain is counted. One that runs out of steps may have up to 50 meV left. The size correction (after Kumagai and Oba) uses a static permittivity of 9.2. Of the structures in PBEsol, 4 began from random distortions, at a charge of +1. Where PBEsol left other forms near the best there, the lowest few were relaxed in r²SCAN too. Last, two in PBEsol began from the best structure of a nearby charge. That stage found no clearly lower state that is counted.", "At a charge of −1 the extra electrons spread widely from each of the search's usual starting structures that settled in PBEsol, whose conduction band lies too low. So three distorted starting structures were relaxed again at a k-point where that band lies 0.82 eV higher. The lowest structure that kept those electrons localised was relaxed in r²SCAN at the usual k-point, and kept them there too.", "Only the nearest neighbours are listed, so longer bonds may be left out.", "Every value leaves out spin–orbit coupling, which in r²SCAN narrows the host's gap by 0.12 eV (6%).", "The host was relaxed with its symmetry kept. On a coarser k-mesh that both codes took, VASP's gap with the supercell's PAW files differs from our DFT code's in HSE06 by −0.019 eV (−0.7%), and in DD-RSH-CAM by −0.023 eV (−0.7%).", "DD-RSH-CAM's share of exact exchange comes from the electronic permittivity in r²SCAN, and wasn't made self-consistent. Fitted to the screening in the random-phase approximation on r²SCAN's bands, its inverse range is 1.22 Å⁻¹.", "The search can still miss a lower structure. In 91 settled defects of a random sample, twelve further random starting structures at each charge that they held lowered the least energy at some Fermi level by over 0.1 eV in 11, in r²SCAN's first supercell. The median of those falls was 0.4 eV (17% of the gap), and the largest 1.9 eV. Counting unstable charges too, 27 of 424 states fell by over 0.1 eV. This record's values include no such further random structures.", "To scale any error here, 0.1 eV is 4% of this crystal's gap in HSE06. The tests and other runs of ours that the methods' notes cite mostly used earlier builds of the programs."], "on r²SCAN": ["Aligned by the mean electrostatic potential, HSE06's valence-band top lies 0.34 eV below r²SCAN's, and its conduction-band bottom 0.20 eV above r²SCAN's, whose gap is 1.95 eV with the supercell's settings. Unless it is said below, a deep level stays put while those edges move, so its depth changes by that edge's shift.", "With r²SCAN, VASP also relaxed the states that are stable or nearly so in a larger supercell, of 128 atoms whose images lie 16.1 Å apart, and corrected them likewise. That changed their energies by +0.01 eV at +1. The results include those changes, while the structures are the first cell's. Any other charge takes the change of the nearest one that was repeated. Counting from the valence-band top, the first cell alone gave (+1/0) shallow, about 0.023 eV from the conduction-band bottom by a hydrogen-like model.", "The level (+1/0) is shallow: no deeper state of its electron was found by a search that began in PBEsol, and a hydrogen-like model with a calculated band mass of 0.14 free-electron masses binds it by roughly 0.023 eV. No negative state was found to be stable in the gap (though the crossing (+1/−1) lies only 0.31 eV inside the conduction band).", "At a charge of +1, it has 4 Se at 2.69 Å, where Mg had 4 Se at 2.53 Å.", "At a charge of −1 it or the atoms near it can rearrange, but the best such structure that was found misses being stable by 0.63 eV where it comes nearest: it has 4 Se at 2.69 to 2.82 Å and 2 Zn at 2.89 to 3.22 Å, where Mg had 4 Se at 2.53 Å, and lies 0.3 Å off the site, and one Zn atom has moved 1.3 Å towards the defect's site.", "These energies put the crystal 8 meV per atom above its competing phases of other formulas, which is within the functional's error, so it is taken as level with them, which narrows the chemical potentials' range or fixes them.", "With the Fermi level less than 0.30 eV above the valence-band top its energy is below zero, so it would form until it had pushed the Fermi level back.", "HSE06 often makes so wide a gap too narrow, by a few tenths of an eV or, in the widest, by over 2 eV, so levels may lie further from one edge or both than is given, and one just inside the true gap may be missed. The edges' error also passes into the formation energies of charged states, and of those with a shallow or localised carrier.", "The chemical potentials rest on energies at 0 K in r²SCAN, by our DFT code, of the elements, the host and any competing phases, each relaxed within its symmetry and searched for lower magnetic states in small cells. Those phases were picked from lists of known and predicted crystals by earlier calculations and learned potentials' estimates, so one may have been missed. Unmeasured cells that seem to be only the host with a little of the guest weren't counted."], "on HSE06": ["Our DFT code then relaxed the perfect cell and three of the defect's structures in HSE06, on the same lattice. The perfect cell's atoms hardly moved. The valence-band top and the gap of 2.50 eV are HSE06's by our DFT code for the crystal's own cell, whose atoms were relaxed likewise, but on a k-mesh and with its symmetry kept. That hardly changed the gap.", "At each structure's end our DFT code searched for a lower electronic state, with the net spin free. The atoms were held in that search, so it can miss a state that is lower only once they have moved. For the states that count it found none more than 0.03 eV lower.", "With r²SCAN, VASP also relaxed the states that are stable or nearly so in a larger supercell, of 128 atoms whose images lie 16.1 Å apart, and corrected them likewise. That changed their energies by +0.01 eV at +1. HSE06 wasn't run in that cell, and its energies at those charges are given the same changes. Any other charge takes the change of the nearest one that was repeated.", "As the Fermi level rises through the gap, the defect's charge goes from +1 to 0. (+1/0) is shallow: no deeper state of its electron was found, and a hydrogen-like model with a calculated band mass of 0.14 free-electron masses binds it by roughly 0.023 eV. No negative state was found to be stable in the gap (though the crossing (+1/−1) lies only 0.41 eV inside the conduction band).", "Counting from the valence-band top, the study from r²SCAN's energies, in the same gap, has (+1/0) shallow, about 0.023 eV from the conduction-band bottom by a hydrogen-like model.", "At a charge of +1, it has 4 Se at 2.67 Å, where Mg had 4 Se at 2.53 Å.", "In HSE06 some of the charge is in a band at a charge of 0, so that state is left out.", "The defect's own relaxation in HSE06 gained 0.01 eV at +1 and 0.02 eV at −1.", "These further numbers aren't settled. A state at a charge of 0 isn't counted, since some of the charge is in a band. If it is counted, then by HSE06's own states, at +1, 0 and −1, (+1/0) lies 0.55 eV inside the conduction band. The energy of so spread an electron depends on the cell. At its one k-point, the perfect crystal's lowest empty level lies 0.86 eV above the conduction-band bottom, and the electron gains up to 0.09 eV by exchange with itself.", "A shallow level's depth isn't the hybrid's own, since the model takes the mass and permittivity that the study in r²SCAN used. HSE06 often makes so wide a gap too narrow, by a few tenths of an eV or, in the widest, by over 2 eV, so levels may lie further from one edge or both than is given, and one just inside the true gap may be missed."], "on DD-RSH-CAM": ["Our DFT code then relaxed the perfect cell and three of the defect's structures in DD-RSH-CAM, on the same lattice. The perfect cell's atoms moved by up to 0.01 Å, which gained 0.02 eV, and the defect's structures were given the same moves beforehand. The valence-band top and the gap of 3.20 eV are DD-RSH-CAM's by our DFT code for the crystal's own cell, whose atoms were relaxed likewise, but on a k-mesh and with its symmetry kept. That hardly changed the gap. DD-RSH-CAM's share of exact exchange falls from 100% at short range to 16% at long range, which is the inverse of the crystal's electronic permittivity, and is half way between at 0.4 Å.", "At each structure's end our DFT code searched for a lower electronic state, with the net spin free. The atoms were held in that search, so it can miss a state that is lower only once they have moved. For the states that count it found none more than 0.03 eV lower.", "With r²SCAN, VASP also relaxed the states that are stable or nearly so in a larger supercell, of 128 atoms whose images lie 16.1 Å apart, and corrected them likewise. That changed their energies by +0.01 eV at +1. DD-RSH-CAM wasn't run in that cell, and its energies at those charges are given the same changes. Any other charge takes the change of the nearest one that was repeated.", "As the Fermi level rises through the gap, the defect's charge goes from +1 to 0. (+1/0) is shallow: no deeper state of its electron was found, and a hydrogen-like model with a calculated band mass of 0.14 free-electron masses binds it by roughly 0.023 eV. No negative state was found to be stable in the gap (though the crossing (+1/−1) lies only 0.15 eV inside the conduction band).", "Counting from the valence-band top, the study from r²SCAN's energies, in HSE06's gap of 2.5 eV, has (+1/0) shallow, about 0.023 eV from the conduction-band bottom by a hydrogen-like model.", "At a charge of +1, it has 4 Se at 2.67 Å, where Mg had 4 Se at 2.52 Å.", "At a charge of −1 it can rearrange, but the best such structure that was found misses being stable by 0.32 eV where it comes nearest: it has 4 Se at 2.67 to 2.82 Å and 2 Zn at 2.97 to 3.19 Å, where Mg had 4 Se at 2.52 Å, and lies 0.3 Å off the site, and one Zn atom has moved 1.1 Å towards the defect's site.", "In DD-RSH-CAM some of the charge is in a band at a charge of 0, so that state is left out.", "The defect's own relaxation in DD-RSH-CAM gained 0.00 eV at +1 and 0.04 eV at −1.", "These further numbers aren't settled. A state at a charge of 0 isn't counted, since some of the charge is in a band. If it is counted, then by DD-RSH-CAM's own states, at +1, 0 and −1, (+1/0) lies 0.37 eV inside the conduction band. The energy of so spread an electron depends on the cell. At its one k-point, the perfect crystal's lowest empty level lies 0.85 eV above the conduction-band bottom, and the electron gains up to 0.26 eV by exchange with itself.", "A shallow level's depth isn't the hybrid's own, since the model takes the mass and permittivity that the study in r²SCAN used."]}, "run_times": ["HSE06 single point, with a search for lower states, in our DFT code (64 atoms): 235 s on 8 vCPUs (AMD EPYC).", "HSE06 relaxation, with a search for lower states, in our DFT code, 4 runs (64 atoms): 91 to 558 s each on 8 vCPUs (AMD EPYC, Intel Xeon).", "HSE06 band edges of the host in our DFT code (16 atoms): 20 s on 16 vCPUs (AMD EPYC).", "HSE06 relaxation of the host's own cell in our DFT code (16 atoms): 105 s on 8 vCPUs (Intel Xeon).", "HSE06 band edges of the host in our DFT code (16 atoms): 64 s on 8 vCPUs (AMD EPYC).", "DD-RSH-CAM single point, with a search for lower states, in our DFT code (64 atoms): 280 s on 8 vCPUs (AMD EPYC).", "DD-RSH-CAM relaxation, with a search for lower states, in our DFT code, 4 runs (64 atoms): 210 to 747 s each on 8 vCPUs (AMD EPYC, Intel Xeon).", "DD-RSH-CAM band edges of the host in our DFT code (16 atoms): 48 s on 16 vCPUs (AMD EPYC).", "DD-RSH-CAM relaxation of the host's own cell in our DFT code (16 atoms): 224 s on 8 vCPUs (Intel Xeon).", "DD-RSH-CAM band edges of the host in our DFT code (16 atoms): 260 s on 8 vCPUs (Intel Xeon).", "HSE06 single point of a reference in our DFT code, 2 runs (2 atoms): 17 to 20 s each on 8 vCPUs (AMD EPYC).", "r²SCAN single point, with a search for lower states, in our DFT code, 2 runs (64 atoms): 48 to 57 s each on 8 vCPUs (AMD EPYC).", "r²SCAN single point of a reference in our DFT code, 2 runs (2 atoms): 3 to 9 s each on 8 vCPUs (AMD EPYC)."]}